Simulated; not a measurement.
{"formula": "Sc3NiRh2", "space_group": "P4/mmm", "property": "Bader charges", "method": {"name": "r²SCAN, with Bader's analysis of the density", "program": "our DFT code", "known_error": "In our tests on over 100 crystals, our DFT code's and VASP's mean charges of an element differed by 0.01 e in the median, and by about 0.3 e at most, in perchlorates, where our DFT code's match a calculation with all the electrons."}, "notes": ["A Bader charge is not an oxidation state: in a salt it's usually smaller, and in an alloy it also counts how the atoms share the space.", "Our own script averages the atoms' charges, and gives any maximum of the density on a bond between two like atoms of a non-metal or metalloid to those atoms.", "Electrons between the atoms, as in an electride, count as an atom's unless the density has a maximum there."], "values": {"mean_charges_e": {"Sc": 1.54, "Ni": -1.42, "Rh": -1.6}, "mean_basin_volumes_Å3": {"Sc": 10.3, "Ni": 20.2, "Rh": 23.1}}, "structure": {"cell": {"a": 3.181, "c": 9.631}, "sites": [["Sc", "1a", 0, 0, 0], ["Sc", "2g", 0, 0, 0.3378], ["Ni", "1d", 0.5, 0.5, 0.5], ["Rh", "2h", 0.5, 0.5, 0.1694]], "relaxed_in": "r²SCAN", "starting_structure": "a calculated one from the Alexandria database"}, "ground_state": {"method": "r²SCAN", "program": "our DFT code", "energy_above_hull_meV_per_atom": 10, "magnetic_order": "none"}, "run_times": {"this_property": ["Our DFT code, r²SCAN single point with Bader charges (6 atoms, 968 k-points): 13 s on 4 vCPUs (AMD EPYC)."]}}